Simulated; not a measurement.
{"formula": "Y2Zn3Si", "space_group": "Pmc2_1", "property": "electric field gradients and quadrupole couplings", "method": {"name": "r²SCAN", "program": "dft", "known_error": "In our tests on 74 crystals, 83 quadrupole couplings of various elements lay typically 10% from the measured ones, and within 25% four times in five, though small ones can be far off."}, "notes": ["The gradients are for atoms at rest. Vzz is the tensor's principal value of largest size. A coupling is the size of eQVzz/h, for the isotope's tabulated quadrupole moment Q (Stone, IAEA, INDC(NDS)-0833, 2021). A site's number counts its element's sites in the structure's order."], "caution": "Some of these results are doubtful; see the notes after them.", "values": {"sites": {"Y1": {"Vzz_1e21_V_per_m2": -3.25, "asymmetry": 0.01}, "Y2": {"Vzz_1e21_V_per_m2": -2.17, "asymmetry": 0.7}, "Zn1": {"Vzz_1e21_V_per_m2": -2.69, "asymmetry": 0.62, "Vzz_axis": "towards a neighbouring Zn", "isotope": "67Zn", "quadrupole_coupling_size_MHz": 7.94, "highest_NQR_line_MHz": 2.24}, "Zn2": {"Vzz_1e21_V_per_m2": 4.15, "asymmetry": 0.0, "Vzz_axis": "along c", "isotope": "67Zn", "quadrupole_coupling_size_MHz": 12.2, "highest_NQR_line_MHz": 3.67}, "Zn3": {"Vzz_1e21_V_per_m2": 10.0, "asymmetry": 0.34, "Vzz_axis": "along c", "isotope": "67Zn", "quadrupole_coupling_size_MHz": 29.5, "highest_NQR_line_MHz": 8.66}, "Si": {"Vzz_1e21_V_per_m2": -0.73, "asymmetry": 0.76}}}, "structure": {"cell": {"a": 4.305, "b": 7.457, "c": 7.287}, "sites": [["Y", "2a", 0, 0.0093, 0], ["Y", "2b", 0.5, 0.4905, 0.0009], ["Zn", "2a", 0, 0.335, 0.2949], ["Zn", "2a", 0, 0.3331, 0.7146], ["Zn", "2b", 0.5, 0.1671, 0.7537], ["Si", "2b", 0.5, 0.1656, 0.2397]], "relaxed_in": "r²SCAN", "starting_structure": "a calculated one, made by putting other elements into a structure from the Materials Project or the Crystallography Open Database and relaxing it with the learned potential PET-OMat"}, "ground_state": {"method": "r²SCAN", "program": "dft", "energy_above_hull_meV_per_atom": 14, "magnetic_order": "none"}, "notes_on_the_results": {"notes": ["At Y1, Y2 and Si, a coarser mesh of k-points may change the gradient by up to a quarter, or by 0.04 × 10²¹ V/m² where it is small."]}, "run_times": {"this_property": ["r²SCAN single point with electric field gradients, 2 runs (12 atoms): 17 s (792 k-points) and 20 s (400 k-points) on 16 vCPUs (AMD EPYC)."]}}